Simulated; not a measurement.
{"formula": "PtCu3", "space_group": "Pm-3m", "property": "optical response and colour of a metal", "method": {"name": "r²SCAN", "program": "dft", "known_error": "In our tests on 21 metals, its reflectance near 633 nm missed the measured one by 4 percentage points in the median, but by 19 to 28 in copper, TiN and AuAl₂, and in an earlier test by 38 in VN."}, "notes": ["The spectrum is that of independent particles, without local fields or spin–orbit coupling. The free electrons' damping isn't calculated, but taken as 0.1 eV. The transitions between bands are smeared by 0.1 eV, and their lifetimes, which would smooth peaks and dips, are left out.", "A reflectance is a flat surface's at normal incidence, and the colour is that of its mirror reflection in daylight. They and ε are means over polarisations. The film is free-standing and has that mean ε, and the sunlight is AM1.5G. The sphere is far smaller than the wavelength, and a value for a range is a mean over photon energy.", "r²SCAN puts the filled d bands of Cu too high, so any transitions from them begin too low, in a true metal by some tenths of an eV.", "The lowest plasmon is taken as the first energy at which ε₁ rises through zero with an ε₂ under 2, or under 5 if that zero is sharp."], "structure": {"cell": {"a": 3.684}, "sites": [["Pt", "1a", 0, 0, 0], ["Cu", "3c", 0, 0.5, 0.5]], "relaxed_in": "r²SCAN", "starting_structure": "a calculated one from the Materials Project"}, "values": {"unscreened_plasma_energy_of_free_electrons_eV": 6.82, "lowest_plasmon_eV": null, "interband_onset_eV": null, "reflectance_percent": {"450 nm": 57, "550 nm": 62, "633 nm": 65, "650 nm": 65}, "permittivity_at_633_nm": {"ε1": -10, "ε2": 19}, "interband_ε2": {"0.5 eV": 11, "0.75 eV": 15, "1 eV": 34, "1.25 eV": 30, "1.5 eV": 25, "2 eV": 18, "3 eV": 11, "5 eV": 5.0}, "plasmonic_quality_−ε1/ε2_at_633_nm": 0.53, "colour_CIELAB": {"L*": 83, "a*": 1, "b*": 5, "C*": 5}, "sunlight_absorbed_by_an_opaque_piece_percent": 33, "daylight_through_a_10_nm_film_percent": 26, "absorption_of_a_small_sphere_in_water_um2_per_um3": {"400 to 700 nm": 18, "700 to 1350 nm": 4.5}, "mean_interband_ε2_from_800_to_2500_nm": 24}, "ground_state": {"method": "r²SCAN", "program": "dft", "energy_above_hull_meV_per_atom": 0, "magnetic_order": "none"}, "notes_on_the_results": {"notes": ["The mean ε₁ first rises through zero at 5.20 eV, but with an ε₂ of 4.8 that is too damped to count as a plasmon. With such a loss a zero counts only if its width is under a fifth of its energy, and this one's is 1.65 eV. The mean ε has no plasmon up to 24 eV.", "Up to 8 eV, the mean ε₂ of the transitions between bands has local peaks of 35 at 1.1 eV and 6.4 at 5.5 eV. It is already over 1 at 0.3 eV, the lowest energy that is looked at, so no onset is given.", "The absorption of a small sphere of it in water has no strong, clear peak between 0.5 and 5 eV, but rises to 83 μm² per μm³ by 5 eV. The sphere's plasmon needs ε₁ near −3.5 and a small ε₂."]}, "run_times": {"this_property": ["r²SCAN single point with independent-particle optics (4 atoms, 1,372 k-points, 22 empty bands): 2.3 min on 4 vCPUs (AMD EPYC)."]}}